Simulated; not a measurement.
{"formula": "SbP5O14", "space_group": "Pnma", "property": "point defect", "of": {"defect": "C on O's site", "site": ["O", "8d", 0.1248, 0.5026, 0.6755]}, "method": {"name": "r²SCAN supercell at one k-point, searched from several starting structures in PBEsol, corrected for its size, and set against HSE06's band edges", "program": "VASP 6.6.1, with our DFT code for the band edges and the permittivity, and pydefect 0.10.1 for the correction", "known_error": "Twenty-four acceptors' levels were 0.26 eV from measured ones on average, and mostly too deep; formation energies were 0.5 eV off for Schottky and Frenkel pairs, nearly all in halides, and a like calculation of neutral oxygen vacancies was 0.8 eV off."}, "notes": ["The remaining notes are on the crystal's structure and ground state.", "The gap in r²SCAN is typically 20 to 30% too narrow, by our tests.", "With spin–orbit coupling a gap in r²SCAN is usually too narrow, so it needn't be nearer the real one than the gap without."], "caution": "Some of these results are doubtful; see the notes after them.", "structure": {"cell": {"a": 8.739, "b": 12.884, "c": 9.117}, "sites": [["Sb", "4c", 0.0207, 0.25, 0.083], ["P", "4c", 0.435, 0.25, 0.0056], ["P", "8d", 0.0029, 0.582, 0.2999], ["P", "8d", 0.248, 0.5652, 0.7721], ["O", "4c", 0.2768, 0.25, 0.9492], ["O", "4c", 0.4707, 0.25, 0.165], ["O", "8d", 0.0059, 0.6305, 0.156], ["O", "8d", 0.0296, 0.1536, 0.5641], ["O", "8d", 0.1248, 0.5026, 0.6755], ["O", "8d", 0.1511, 0.1161, 0.1617], ["O", "8d", 0.1559, 0.526, 0.3491], ["O", "8d", 0.1737, 0.6259, 0.8893]], "relaxed_in": "r²SCAN", "starting_structure": "a guess, made by putting other elements into another crystal's structure, and relaxing or resizing it with learned potentials"}, "values": {"host_band_gap_eV": 6.32, "stable_charges": null, "transition_levels": [{"charges": "+2/+1", "above_valence_band_eV": 1.41, "below_conduction_band_eV": 4.92}, {"charges": "+1/0", "above_valence_band_eV": null, "below_conduction_band_eV": null}, {"charges": "0/-1", "above_valence_band_eV": null, "below_conduction_band_eV": null}, {"charges": "-1/-2", "above_valence_band_eV": 3.39, "below_conduction_band_eV": 2.93}], "formation_energy_with_fermi_level_at_valence_band_top_eV": {"+2": -0.27, "+1": 1.14, "0": null, "-1": 6.61, "-2": 10.01}, "formation_energy_with_fermi_level_in_mid_gap_eV": null, "growth_for_these_energies": {"favours_the_defect": "most", "chemical_potentials_from_elements_at_0_K_eV": {"C": 0.0, "O": -2.97}, "in_equilibrium_with": ["elemental C", "elemental P", "solid Sb₂P₄O₁₃ (structure by analogy)"]}, "unpaired_electrons": {"+2": 0, "+1": 1, "0": 0, "-1": 1, "-2": 0}, "capture_of_a_carrier": {"charge_before": -2, "captures": "hole", "zero_phonon_line_eV": 3.39, "relaxation_energy_eV": 1.41, "mean_phonon_energy_meV": 101, "huang_rhys_factor": null, "classical_barrier_to_nonradiative_capture_eV": 0.7, "emission_peak_if_radiative_eV": 1.98, "emission_width_at_300_K_eV": 0.91}}, "ground_state": {"method": "r²SCAN", "program": "our DFT code", "energy_above_hull_meV_per_atom": 0, "magnetic_order": "none"}, "notes_on_the_results": {"notes": ["Charges from +2 to −2 were calculated, in a supercell of 80 atoms whose images lie 8.7 Å apart. There, at one mean-value k-point, away from Γ, VASP relaxed 18 defect structures with PBEsol, and then, with r²SCAN, the best at each charge that the defect held. A relaxation stops, often at its first step in the second functional, once it is predicted to gain under 4 meV more in the first or 8 meV in the second, and that gain is counted. One that runs out of steps may have up to 50 meV left. The size correction (after Kumagai and Oba) uses a static permittivity of 11 to 21 by axis. Of three sites it is on the one that is lowest at a charge of −2, by 1.10 and 1.26 eV in PBEsol. Its other charges were started only there, and on another site its levels may differ. Of the eight sites that O has, only three were calculated.", "Aligned by the mean electrostatic potential, HSE06's valence-band top lies 0.61 eV below r²SCAN's, and its conduction-band bottom 0.30 eV above r²SCAN's, whose gap is 5.41 eV with the supercell's settings. These values leave out spin–orbit coupling, which narrows the ground state's gap by 0.14 eV. Unless it is said below, a deep level stays put while those edges move, so its depth changes by that edge's shift.", "At a charge of −2, it has 2 P at 1.59 Å, where O had 2 P at 1.58 to 1.61 Å. At a charge of −1, with one unpaired electron and 72% of the atoms' spin on one C, it has 2 P at 1.67 Å, where O had 2 P at 1.58 to 1.61 Å, and lies 0.3 Å off the site. At a charge of +1, with one unpaired electron and 66% of the atoms' spin on one C, it has 1 O at 1.42 Å, where O had 2 P at 1.58 to 1.61 Å (of which 2 P are now 1.80 to 1.84 Å away), and lies 1.1 Å off the site, and 2 O atoms have moved 0.7 to 0.8 Å off their sites. At a charge of +2, it has 1 O at 1.31 Å, where O had 2 P at 1.58 to 1.61 Å (of which 2 P are now 1.82 to 1.92 Å away), and lies 1.1 Å off the site, and one O atom has moved 0.9 Å towards the defect's site.", "At a charge of −2 the defect can capture a hole from the valence-band top, which frees 3.39 eV. The atoms then move, by 3.5 amu^½ Å in mass-weighted distance, and give 1.41 eV to phonons, so the emission peaks at 1.98 eV. Of that relaxation, 0.50 eV is the correction for the cell's size, mostly for the ions' polarisation beyond it. The motion and its forces are only those within the cell. By the forces that set off that motion, the phonons' mean energy is 101 meV, and so the Huang–Rhys factor is 14. That makes the band 0.89 eV wide at half its height in the cold, and 0.91 eV at 300 K. The two states' parabolas cross 0.70 eV up, which is the classical barrier to capture without light. Any error in HSE06's gap passes into these energies. Stiff modes rule the phonons' mean energy, and far softer ones the atoms' motion, so that Huang–Rhys factor can't be trusted. The hole is taken from its band's edge, though by this method it first traps itself in this crystal, by 1.21 eV, which would lower the zero-phonon line by as much. In our tests in GaN, this method's emission peaks were 0.15 to 0.9 eV too low.", "At a charge of +2 at least one starting structure didn't settle, or rearranged the whole cell, and is left out.", "The closed shell at a charge of 0 came out unstable beside a stable open one, from whose structure it wasn't started. So a lower form or spin of it may have been missed, and its energy and levels aren't settled. That charge may be the lowest in mid-gap, so the energy there isn't settled.", "These numbers aren't settled, and are only for information. The charges that came out stable are +2, +1, −1 and −2. With the Fermi level at the valence-band top, the formation energy came out at 4.04 eV at a charge of 0. Counted from the valence-band top, the runs put the level (+1/−1) at 2.74 eV. In mid-gap the formation energy came out at 3.45 eV.", "O₂ is taken as no richer than at 1000 K and 1 bar, and all else is at 0 K. With the Fermi level less than 0.13 eV above the valence-band top, or less than 1.32 eV below the conduction-band bottom, its energy is below zero, so it would form until it had pushed the Fermi level back.", "Its structure at a charge of 0 isn't described here, and may differ by bonds that are broken or made. Only the nearest neighbours are listed, so longer bonds may be left out. HSE06 often makes so wide a gap too narrow, by a few tenths of an eV or, in the widest, by over 2 eV, so levels may lie further from one edge or both than is given, and one just inside the true gap may be missed. The edges' error also passes into the formation energies of charged states, and of those with a shallow or localised carrier.", "The remaining notes are on the crystal's structure and ground state.", "The ground state's band edges weren't searched for again with spin–orbit coupling, so its gap with that may be too wide."]}, "run_times": {"this_property": ["Our DFT code, r²SCAN single point (80 atoms, 12 k-points): 10 s on 16 vCPUs (AMD EPYC).", "Our DFT code, HSE06 single point with band energies (80 atoms, 4 k-points, bands at 2 k-points): 5.6 min on 32 vCPUs (Intel Xeon).", "Our DFT code, r²SCAN single point with band energies (80 atoms, 24 k-points, bands at 4 k-points): 55 s on 16 vCPUs (Intel Xeon).", "Our DFT code, r²SCAN DFPT Γ-point phonons, permittivity and Born charges with their ground state (80 atoms, 12 k-points, further k-points of its own for the field's response): 4.3 min on 16 vCPUs (AMD EPYC).", "pydefect, finite-size charge corrections, 22 runs: 2 to 3 s each on 4 vCPUs (AMD EPYC), summing to 63 s.", "Its runs, timed or not, include those on the perfect crystal, and any on an element, but not those behind its hull of competing phases."]}}